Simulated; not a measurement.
{"formula": "NiCr2O4", "space_group": "Fd-3m", "property": "the elastic constants, and the bulk, shear and Young's moduli", "method": {"name": "small strains, starting from the crystal as relaxed in rVV10", "program": "VASP 6.6.1", "run_in": "rVV10", "as_run": ["VASP strained the relaxed crystal, in rVV10."], "in_general": "The cell is strained slightly along each independent direction, its atoms are relaxed, and the elastic constants are read from the stresses, in the ground state's own method and magnetic order. The moduli are Hill's means for a dense polycrystal at 0 K. They say how a perfect crystal gives at first, and nothing of when it yields or breaks. Our DFT code, VASP or ABINIT gives the forces and stresses, and our own scripts fit the constants to them. Outside our DFT code they also relax the atoms, and they correct VASP's stress for its cutoff.", "caveats": ["The ground state's runs didn't search the filling of the open d or f shell, so a state of lower energy, perhaps with a gap, may have been missed."]}, "notes": ["VASP strained the relaxed crystal, in rVV10."], "structure": {"origin_choice": 2, "cell": {"a": 8.359}, "sites": [["Ni", "8a", 0.125, 0.125, 0.125], ["Cr", "16d", 0.5, 0.5, 0.5], ["O", "32e", 0.2615, 0.2615, 0.2615]], "relaxed_in": "rVV10", "starting_structure": "a measured one from the Crystallography Open Database"}, "values": {"bulk_modulus_in_GPa": null, "shear_modulus_in_GPa": null, "Young's_modulus_in_GPa": null}, "notes_on_the_results": {"notes": ["Stiffness: no result. A strained cell's calculation didn't finish."]}, "run_times": {"this_calculation": ["The learned potential PET-OMat, finite-difference Hessian to precondition DFT's relaxation, 3 runs (14 atoms): 10 to 11 s each on 4 vCPUs (AMD EPYC), summing to 31 s.", "VASP, rVV10 relaxation in a fixed cell for the elastic constants, 2 runs (14 atoms, 10×10×10 k-mesh, spin-polarised, 5 steps): 2.1 to 3.7 h each on 16 vCPUs (Intel Xeon).", "VASP, rVV10 relaxation in a fixed cell for the elastic constants, unfinished (14 atoms, 10×10×10 k-mesh, spin-polarised): 6.0 h on 16 vCPUs (AMD EPYC).", "Together these used 188 vCPU-hours."]}}